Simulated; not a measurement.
{"formula": "C17H18N2O", "space_group": "P2_1", "property": "refractive index and optical absorption", "method": {"name": "r²SCAN+rVV10 by independent particles, moved to HSE06's gap, without excitons, local fields, phonons or spin–orbit coupling", "program": "dft", "known_error": "In our tests on three crystals of molecules or rare-gas atoms the refractive index was 6 to 9% too high, partly because their relaxed cells are denser than the measured ones."}, "notes": ["Local fields, which are strong in a molecule or a molecular ion, would lower the index most along its bonds, and can halve the birefringence, though they hardly changed a carbonate's.", "The onsets rest on HSE06's gap, which is too narrow in such crystals, and leave out excitons, which lower a real edge and so take back much of that error, or reverse it. In our two tests, that gap lay 0.3 and 0.4 eV above the measured edge of absorption.", "Coordinates of k are in the reciprocal axes of the conventional cell.", "The remaining notes are on the crystal's structure and ground state.", "In a crystal of molecules, the gap in r²SCAN+rVV10 was typically 35 to 45% narrower than by G₀W₀ in our tests."], "structure": {"cell": {"a": 8.869, "b": 8.351, "c": 9.739, "beta": 112.91}, "sites": [["C", "2a", 0.0109, 0, 0.3199], ["C", "2a", 0.0773, 0.0845, 0.9951], ["C", "2a", 0.1107, 0.047, 0.483], ["C", "2a", 0.1488, 0.5863, 0.7537], ["C", "2a", 0.1506, 0.7509, 0.779], ["C", "2a", 0.2681, 0.6858, 0.4406], ["C", "2a", 0.2665, 0.5208, 0.4181], ["C", "2a", 0.288, 0.9719, 0.3536], ["C", "2a", 0.292, 0.0356, 0.5022], ["C", "2a", 0.2964, 0.7916, 0.342], ["C", "2a", 0.291, 0.4581, 0.2961], ["C", "2a", 0.2967, 0.5044, 0.7952], ["C", "2a", 0.2979, 0.8329, 0.8423], ["C", "2a", 0.3197, 0.5626, 0.1976], ["C", "2a", 0.3241, 0.7265, 0.2214], ["C", "2a", 0.4441, 0.5865, 0.8595], ["C", "2a", 0.4455, 0.7504, 0.8833], ["H", "2a", 0.0055, 0.8839, 0.0725], ["H", "2a", 0.014, 0.3701, 0.6874], ["H", "2a", 0.0175, 0.0284, 0.8848], ["H", "2a", 0.0345, 0.8131, 0.7486], ["H", "2a", 0.0792, 0.1689, 0.5028], ["H", "2a", 0.0821, 0.9684, 0.559], ["H", "2a", 0.2482, 0.7307, 0.5367], ["H", "2a", 0.2455, 0.4413, 0.497], ["H", "2a", 0.2845, 0.3301, 0.2756], ["H", "2a", 0.2961, 0.3757, 0.7783], ["H", "2a", 0.2981, 0.9614, 0.8593], ["H", "2a", 0.3494, 0.1535, 0.523], ["H", "2a", 0.3367, 0.5173, 0.1004], ["H", "2a", 0.3473, 0.8053, 0.1434], ["H", "2a", 0.3646, 0.9595, 0.5951], ["H", "2a", 0.3829, 0.0265, 0.3235], ["H", "2a", 0.4383, 0.3114, 0.0661], ["H", "2a", 0.4407, 0.0231, 0.1078], ["O", "2a", 0.1419, 0.2175, 0.0119], ["N", "2a", 0.0707, 0.9887, 0.1029], ["N", "2a", 0.127, 0.0393, 0.2508]], "relaxed_in": "r²SCAN+rVV10", "starting_structure": "a measured one from the Crystallography Open Database"}, "values": {"refractive_index_at_long_wavelengths": 1.74, "electronic_permittivity": 3.02, "refractive_index_at_589_nm": 1.77, "refractive_index_at_589_nm_by_polarisation": {"at 48° from c": 1.71, "at 25° from a": 1.74, "along b": 1.87}, "birefringence_at_long_wavelengths": 0.145, "birefringence_at_589_nm": 0.161, "abbe_number": 30, "onset_of_direct_absorption_at_1_per_μm_eV": 5.06, "onset_above_band_gap_eV": 0.05, "onset_of_direct_absorption_at_10_per_μm_eV": 5.38, "direct_absorption_at_589_nm_per_μm": 0, "efficiency_of_an_ideal_solar_cell_0.5_μm_thick_by_direct_absorption_percent": 0.0}, "ground_state": {"method": "r²SCAN+rVV10", "program": "dft", "energy_above_hull_meV_per_atom": 181, "magnetic_order": "none"}, "notes_on_the_results": {"notes": ["Every transition is moved up by 0.99 eV, which makes the least direct gap 5.02 eV, as in HSE06. That is also its band gap.", "The transition across r²SCAN+rVV10's least direct gap, at the zone-boundary point k = (0.5, 0, 0), is weak: its Kane energy 2|p|²/m is 0.05 eV, as a mean over polarisations. The first transition at that point whose mean Kane energy is 1 eV or more lies 0.88 eV higher.", "Some polarisation reaches 1 per μm at 5.03 eV, and at 5.12 eV all of them do, a spread of 0.09 eV. The first polarisation lies along b and the last at 17° from a, 90° apart.", "Up to 12 eV, the mean ε₂, smoothed by 0.1 eV, has peaks of 8.5 at 6.3 eV and 1.0 at 7.6 eV."]}, "run_times": {"this_property": ["HSE06 single point with band energies (76 atoms, 12 k-points, bands at 6 k-points): 51 s on 32 vCPUs (Intel Xeon).", "r²SCAN+rVV10 single point with independent-particle optics (76 atoms, 30 k-points, 272 bands, k·p interpolation between the k-points): 1.8 min on 16 vCPUs (Intel Xeon).", "r²SCAN+rVV10 single point with independent-particle optics (76 atoms, 30 k-points, 1 k-point for the optics, 110 empty bands): 65 s on 16 vCPUs (Intel Xeon).", "Together these used 73 vCPU-minutes."]}}